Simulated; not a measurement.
{"formula": "MgSn", "space_group": "R-3m", "property": "electron–phonon coupling and superconductivity", "method": {"name": "An attempt at harmonic phonons and their coupling to the electrons by linear response in r²SCAN, without spin–orbit coupling", "program": "dft", "known_error": "In our tests, several metals that have been made had an imaginary phonon in PBEsol, and of the 48 that didn't, three had one in r²SCAN."}, "notes": ["The remaining notes are on the crystal's structure and ground state.", "r²SCAN puts grey tin, the reference for Sn, about 0.1 eV per atom too far below white tin, the metal (against the real difference in Mehl et al., arXiv:2010.07168). So a metal's formation energy can be about 0.1 eV too high for each Sn atom, as our fit to measured intermetallics also finds, with a wide scatter. That changes its energy above the hull only where elemental Sn is a competing phase."], "structure": {"cell": {"a": 3.527, "c": 13.363}, "sites": [["Mg", "3a", 0, 0, 0], ["Sn", "3b", 0, 0, 0.5]], "relaxed_in": "r²SCAN", "starting_structure": "a calculated one from the Alexandria database"}, "values": {"electron_phonon_coupling_lambda": null, "superconducting_temperature_K": null}, "ground_state": {"method": "r²SCAN", "program": "dft", "energy_above_hull_meV_per_atom": 104, "magnetic_order": "none"}, "notes_on_the_results": {"notes": ["No value is given. In r²SCAN it has an imaginary harmonic phonon, of 6.2i meV at q = (0, 0.5, 1) in the reciprocal axes of the cell that is given. The crystal may distort, or be held by its atoms' own motion, or the functional may be wrong. In that phonon, Sn has 69% of the atoms' mean square displacement and Mg 31%. That displacement is 75% in the plane of a and b and 25% along c. Of the mean square motion between Sn and its nearest neighbours (Mg), nearly all is across the bonds."]}, "run_times": {"this_property": ["r²SCAN single point (2 atoms, 196 k-points): 4 s on 4 vCPUs (Intel Xeon).", "r²SCAN relaxation (2 atoms, 1,960 k-points, 4 steps): 12 s on 4 vCPUs (Intel Xeon).", "r²SCAN relaxation (2 atoms, 5,324 k-points, 4 steps): 9 s on 16 vCPUs (Intel Xeon).", "r²SCAN DFPT electron–phonon coupling with its ground state, Boltzmann resistivity and Eliashberg equations, stopped early after an imaginary phonon (2 atoms, 972 k-points, 36-point q-mesh): 71 s on 16 vCPUs (Intel Xeon).", "Together these used 22 vCPU-minutes."]}}